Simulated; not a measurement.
{"formula": "CaMgGe", "space_group": "P4/nmm", "property": "effective masses", "method": {"name": "r²SCAN without spin–orbit coupling or phonons, as the bare bands' conductivity masses, averaged over each edge's carriers at 300 K", "program": "The DFT code and BoltzTraP2 26.3.1", "known_error": "In our tests against HSE06 with spin–orbit coupling, r²SCAN's mean masses were 8% off for the electrons of 12 semiconductors and 13% off for the holes of nine, which were mostly too light."}, "notes": ["A carrier's mass is the harmonic mean over directions.", "The distance to the next band is the least at one k-point, among the states within 0.1 eV of the edge.", "Spin–orbit coupling splits a degenerate valence top, and can make the holes' density-of-states mass lighter.", "Coordinates of k are in the reciprocal axes of the conventional cell."], "caution": "Some of these results are doubtful; see the notes after them.", "values": {"electron_mass_mₑ": 0.48, "electron_masses_by_direction_mₑ": {"in the ab plane": 0.42, "along c": 0.67}, "electron_density_of_states_mass_mₑ": 1.4, "effective_density_of_conduction_states_at_300_K_per_cm3": 4.3e+19, "conduction_bottom_at": "Γ", "distance_to_the_next_conduction_band_eV": 0.0, "hole_mass_mₑ": 0.32, "hole_masses_by_direction_mₑ": {"in the ab plane": 0.22, "along c": 25}, "hole_density_of_states_mass_mₑ": 1.9, "effective_density_of_valence_states_at_300_K_per_cm3": 6.8e+19, "valence_top_at": "Z", "distance_to_the_next_valence_band_eV": 0.0}, "structure": {"origin_choice": 2, "cell": {"a": 4.4, "c": 7.309}, "sites": [["Ca", "2c", 0.25, 0.25, 0.346], ["Mg", "2a", 0.75, 0.25, 0], ["Ge", "2c", 0.25, 0.25, 0.7668]], "relaxed_in": "r²SCAN", "starting_structure": "a calculated one from the Alexandria database"}, "ground_state": {"method": "r²SCAN", "program": "dft", "energy_above_hull_meV_per_atom": 23, "magnetic_order": "none"}, "notes_on_the_results": {"notes": ["Two bands meet at the valence top, to within 5 meV.", "HSE06 puts the conduction bottom near k = (0.43, 0.43, 0), so the electrons' masses may differ from these.", "HSE06 puts the valence top at Γ, so the holes' masses may differ from these.", "The remaining notes are on the crystal's structure and ground state.", "The crystal lies 23 meV per atom above another structure of this formula, one from the Materials Project in space group Pnma.", "In r²SCAN, a gap as narrow as this crystal's is often half the real one, or less."]}, "run_times": {"this_property": ["r²SCAN single point with band energies, 5 runs (6 atoms, 150 k-points): from 7 s (bands at 50 k-points) to 13 s (bands at 252 k-points) on 4 vCPUs (AMD EPYC), summing to 51 s.", "r²SCAN single point with band energies, 2 runs (6 atoms, 150 k-points, bands at 320 k-points): 7 to 8 s each on 16 vCPUs (AMD EPYC).", "BoltzTraP2, band interpolation and Boltzmann transport (6 atoms, 6 bands, 731 irreducible k-points): 37 s on 4 vCPUs (AMD EPYC).", "Together these used 9.9 vCPU-minutes."]}}